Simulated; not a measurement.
{"formula": "BaSc2F8", "space_group": "C2/m", "property": "large polarons", "method": {"name": "r²SCAN, by Fröhlich's model and Feynman's solution of it, from the band masses, the Born charges and the vibrations at Γ", "program": "dft", "known_error": "In our tests on six simple semiconductors and halides, the electrons' coupling lay within 20% of the value that follows from measurements in five (listed by Devreese, arXiv:cond-mat/0004497) and was half of it in CuCl (whose measured phonon we took from memory), and holes, edges of d or f bands and compounds of Pb, Bi or Po weren't tested."}, "notes": ["Masses are in electron masses, at the polar phonons' energy from each band edge, and α is the Fröhlich coupling. The model leaves out short-range forces, which can trap a carrier whatever its α.", "Here k is in the reciprocal vectors of the cell that is given.", "The remaining notes are on the crystal's structure and ground state.", "The gap of a halide in r²SCAN is typically 25 to 35% too narrow, by our tests."], "structure": {"cell": {"a": 6.61, "b": 10.093, "c": 4.097, "beta": 98.14}, "sites": [["Ba", "2a", 0, 0, 0], ["Sc", "4h", 0, 0.3265, 0.5], ["F", "4g", 0, 0.2697, 0], ["F", "4i", 0.4043, 0, 0.2348], ["F", "8j", 0.1893, 0.1429, 0.5566]], "relaxed_in": "r²SCAN", "starting_structure": "a calculated one from the Alexandria database"}, "values": {"electron_frohlich_coupling": 12.7, "electron_polaron_binding_meV": null, "electron_polaron_mass_m_e": null, "hole_frohlich_coupling": null, "hole_polaron_binding_meV": null, "hole_polaron_mass_m_e": null, "mean_longitudinal_polar_phonon_meV": 58}, "ground_state": {"method": "r²SCAN", "program": "dft", "energy_above_hull_meV_per_atom": 16, "magnetic_order": "none"}, "notes_on_the_results": {"notes": ["ε∞ is 2.69 and ε₀ is 12.0, and 1/ε∞ − 1/ε₀, as a mean over directions, is 0.288. The longitudinal polar modes that screen most lie between 42 and 68 meV.", "Electrons, at a point near k = (0, 0.38, 0): the conductivity mass is 5.4, and α uses ⟨√m⟩² = 8.2. Summed over the polar modes, α is 12.73, and with a mean phonon of 59 meV the length √(ħ/2mω) is 2.8 Å. The polaron is bound by 1170 meV, and its mass is 12000. With the band's anisotropy, the coupling is taken to add to the polaron's mass as α = 18.87 would in a round band. By direction and band, the masses run from about 2.3 to 95 or more, so one mass stands for them only roughly. The polaron's binding and mass count as no value, since so strongly coupled a carrier may well trap itself and hop, which a large polaron's model doesn't describe.", "Holes, at the zone-boundary point k = (0, 1, 0): the conductivity mass is 11, and α uses ⟨√m⟩² = 14. Summed over the polar modes, α is 16.60, and with a mean phonon of 58 meV the length √(ħ/2mω) is 2.2 Å. The polaron is bound by 1870 meV, and its mass is 21000. By direction and band, the masses run from about 8.4 to 40 or more, so one mass stands for them only roughly. The polaron's binding and mass are unsure, since so strongly coupled a carrier may well trap itself and hop, which a large polaron's model doesn't describe. None of these numbers for the holes counts as a value, since in r²SCAN another valley at the zone-boundary point k = (0, 1, 0.5), or a flat stretch of the band, lies within 0.05 eV of their edge, and the model leaves that out."]}, "run_times": {"this_property": ["r²SCAN DFPT Γ-point phonons, permittivity and Born charges with their ground state (11 atoms, 80 k-points, further k-points of its own for the field's response): 21 s on 16 vCPUs (AMD EPYC).", "r²SCAN single point with band energies (11 atoms, 80 k-points, bands at 197 k-points): 7 s on 16 vCPUs (AMD EPYC).", "r²SCAN single point with band energies, 5 runs (11 atoms, 80 k-points): from 6 s (bands at 5 k-points) to 14 s (bands at 105 k-points) on 4 vCPUs (AMD EPYC), summing to 45 s.", "Together these used 10 vCPU-minutes."]}}